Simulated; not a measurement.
{"formula": "AgCuHgGeSe4", "space_group": "I-4", "property": "Seebeck coefficient against doping and temperature", "of": {"carriers": "holes"}, "method": {"name": "Boltzmann equation at a constant relaxation time, on r²SCAN's bands with spin–orbit coupling and without rVV10", "program": "The DFT code and BoltzTraP2 26.3.1", "known_error": "In our tests on six undoped semimetals at 300 K, it had the wrong sign in four, and missed the measured coefficients by 9 to 177 μV/K. In later tests with the DFT code on ScAs and WSi₂, whose bands overlap by over 1 eV, it had the right signs, and missed their small coefficients by up to 7 μV/K. In our tests on 18 doped crystals with gaps under 1 eV in r²SCAN, it missed 76 measured coefficients by 24 μV/K in the median, and nine in ten by under 100."}, "notes": ["BoltzTraP2 interpolated the bands from 242 k-points that symmetry leaves distinct, and misses further points near the edges by about 1 meV.", "The undoped values hang on the gap, and the coefficient above all on the assumption that electrons and holes have the same relaxation time.", "Each mass is that of one parabolic band with as many holes and the same conductivity or Seebeck coefficient. Those are of the holes alone, and count the undoped crystal's own among them.", "The values without an axis are for grains of all orientations side by side.", "While one sign of carrier conducts, the coefficient depends on how the relaxation time changes with energy, and not on its length. The second set of values has scattering in proportion to the density of states, which in doped crystals missed measurements by more, nearly always falling short, and sometimes had the wrong sign.", "Doping only moves the Fermi level in the static crystal's bands, which is crude at 10²¹ per cm³. Phonon drag and polarons are left out, and whether the crystal can be so doped or so heated isn't calculated.", "The remaining notes are on the crystal's structure and ground state.", "r²SCAN+rVV10 puts Cu's and Ag's filled d levels too high, so such a compound's gap is typically 0.6 to 1.1 eV too narrow, and can close."], "caution": "Some of these results are doubtful; see the notes after them.", "values": {"net_doping_per_cm3": [1e+18, 1e+19, 1e+20, 1e+21], "seebeck_coefficient_microvolt_per_K": {"300 K": [-49, 114, 159, 63], "600 K": [-52, 7, 219, 116], "900 K": [-69, -44, 165, 154]}, "seebeck_coefficient_with_scattering_by_density_of_states_microvolt_per_K": {"300 K": [-78, -130, -50, 29], "600 K": [-52, -69, -135, 23], "900 K": [-37, -44, -94, -47]}, "seebeck_coefficient_by_axis_microvolt_per_K": {"a": {"300 K": [-50, 110, 159, 64], "600 K": [-55, 4, 221, 120], "900 K": [-77, -51, 164, 158]}, "c": {"300 K": [-47, 120, 158, 59], "600 K": [-46, 12, 216, 108], "900 K": [-52, -28, 166, 144]}}, "conductivity_over_relaxation_time_1e18_per_ohm_m_s": {"300 K": [0.63, 0.59, 3.2, 31], "600 K": [1.9, 1.7, 3.5, 29], "900 K": [4.0, 3.8, 4.3, 27]}, "conductivity_over_relaxation_time_by_axis_1e18_per_ohm_m_s": {"a": {"300 K": [0.63, 0.58, 3.2, 31], "600 K": [1.9, 1.7, 3.4, 29], "900 K": [4.1, 3.9, 4.3, 27]}, "c": {"300 K": [0.63, 0.6, 3.4, 31], "600 K": [1.9, 1.7, 3.6, 29], "900 K": [3.8, 3.7, 4.3, 26]}}, "undoped_seebeck_coefficient_microvolt_per_K": {"300 K": -64, "600 K": -57, "900 K": -71}, "undoped_seebeck_coefficient_with_scattering_by_density_of_states_microvolt_per_K": {"300 K": -70, "600 K": -50, "900 K": -36}, "undoped_seebeck_coefficient_by_axis_microvolt_per_K": {"a": {"300 K": -65, "600 K": -60, "900 K": -79}, "c": {"300 K": -63, "600 K": -51, "900 K": -55}}, "undoped_conductivity_over_relaxation_time_1e18_per_ohm_m_s": {"300 K": 0.68, "600 K": 2.0, "900 K": 4.1}, "undoped_conductivity_over_relaxation_time_by_axis_1e18_per_ohm_m_s": {"a": {"300 K": 0.68, "600 K": 1.9, "900 K": 4.2}, "c": {"300 K": 0.68, "600 K": 2.0, "900 K": 3.9}}, "undoped_carriers_of_each_sign_per_cm3": {"300 K": 2.2e+18, "600 K": 8.6e+18, "900 K": 2.4e+19}, "fermi_level_below_the_valence_band_top_eV": {"300 K": [-0.06, -0.02, 0.06, 0.22], "600 K": [-0.12, -0.09, 0.01, 0.2], "900 K": [-0.18, -0.16, -0.05, 0.17]}, "conductivity_mass_in_electron_masses": {"300 K": [0.85, 0.86, 0.88, 0.91], "600 K": [0.89, 0.89, 0.9, 0.96], "900 K": [0.97, 0.97, 0.98, 1.1]}, "seebeck_mass_in_electron_masses": {"300 K": [1.2, 1.2, 1.5, 2.1], "600 K": [1.7, 1.7, 1.8, 2.2], "900 K": [1.9, 2.0, 2.0, 2.1]}, "highest_power_factor_over_relaxation_time_1e10_W_per_m_K2_s": {"300 K": 13, "600 K": 39, "900 K": 63}, "doping_at_that_power_factor_per_cm3": {"300 K": 6e+20, "600 K": 1e+21, "900 K": 1e+21}, "seebeck_coefficient_at_that_power_factor_microvolt_per_K": {"300 K": 80, "600 K": 116, "900 K": 154}, "with_a_coefficient_of_at_least_100_microvolt_per_K": {"highest_power_factor_over_relaxation_time_1e10_W_per_m_K2_s": {"300 K": 12}, "doping_at_that_power_factor_per_cm3": {"300 K": 4e+20}, "seebeck_coefficient_at_that_power_factor_microvolt_per_K": {"300 K": 101}}, "gap_of_these_bands_eV": 0.0}, "structure": {"cell": {"a": 5.894, "c": 11.236}, "sites": [["Ag", "2a", 0, 0, 0], ["Cu", "2b", 0, 0, 0.5], ["Hg", "2c", 0, 0.5, 0.25], ["Ge", "2d", 0, 0.5, 0.75], ["Se", "8g", 0.2117, 0.2559, 0.6209]], "relaxed_in": "r²SCAN+rVV10", "starting_structure": "a calculated one from the Open Quantum Materials Database"}, "ground_state": {"method": "r²SCAN+rVV10", "program": "dft", "energy_above_hull_meV_per_atom": 12, "magnetic_order": "none"}, "notes_on_the_results": {"notes": ["The undoped crystal's own electrons and holes change the coefficient by 10 μV/K or more up to 10¹⁹ per cm³ at 300 K, up to 10²⁰ at 600 K and up to 10²⁰ at 900 K, and the second set's often at heavier doping and lower temperature too. Those values, of which some even have their sign reversed, hang on the gap, and on giving electrons and holes the same relaxation time. r²SCAN can close a real gap.", "The bands have next to no gap or overlap, against a gap or overlap of under 0.05 eV without spin–orbit coupling. A narrow gap or an overlap can change much with the method, and these results with it.", "Within 0.3 eV of their top, the valence bands have maxima at Γ (one valley) and at a point near k = (0.01, 0, 0.07) (one valley, 0.12 eV lower). Here k is in the reciprocal axes of the conventional cell. Valleys with a barrier of under 15 meV between them count as one.", "If the real crystal has a gap, even HSE06 may leave it too narrow or closed, since the structure was relaxed without one, which can move the bonds that set it.", "The highest power factor is sought among the dopings of 10¹⁷ to 10²¹ per cm³ that give the coefficient the carriers' own sign, and leave the Fermi level within 0.5 eV of the gap. At 600 and 900 K it is still rising at one of those limits. At 300 K its coefficient is under 100 μV/K in size, so the carriers' own conduction of heat would leave a poor thermoelectric."]}, "run_times": {"this_property": ["r²SCAN single point, 2 runs (8 atoms): 29 s (432 k-points) and 31 s (4×4×4 k-mesh) on 4 vCPUs (AMD EPYC).", "r²SCAN single point with band energies, 2 runs (8 atoms, 245 k-points): 14 s (bands at 150 k-points) and 39 s (bands at 542 k-points) on 16 vCPUs (AMD EPYC).", "r²SCAN single point with band energies (8 atoms, 245 k-points, bands at 3 k-points): 27 s on 4 vCPUs (AMD EPYC).", "r²SCAN+SOC single point with band energies, 4 runs (8 atoms, 245 k-points): from 28 s (bands at 15 k-points) to 81 s (bands at 94 k-points) on 16 vCPUs (AMD EPYC), summing to 3.3 min.", "BoltzTraP2, band interpolation and Boltzmann transport (8 atoms, 12 bands, 242 irreducible k-points): 9 s on 4 vCPUs (AMD EPYC).", "BoltzTraP2, band interpolation and search for valleys (8 atoms, 12 bands, 242 irreducible k-points): 7 s on 4 vCPUs (AMD EPYC).", "Together these used 74 vCPU-minutes."]}}